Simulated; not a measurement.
{"formula": "NaCu2HgF8", "space_group": "I422", "property": "magnetic ordering temperature, exchange couplings and magnons", "method": {"name": "r²SCAN linear response, with a classical Monte Carlo", "program": "The DFT code and UppASD 6.0.2", "known_error": "Our tests had too few crystals with such spins to give its error, but a weak ferromagnet's temperature can be over ten times too high."}, "notes": ["These values belong to the calculated collinear order, which may well not be the real one, and another order would have others.", "The spins are turned slightly, with all the electrons free to relax, and the energy is mapped on E = −Σ J e·e over pairs of unit vectors, so a positive J favours parallel spins.", "The response is on a k-mesh of 600 points, with 132 empty bands and a smearing of 0.1 eV.", "The Curie–Weiss temperature is much rougher than an ordering temperature, and can have the wrong sign where couplings compete.", "The values leave out spin–orbit coupling.", "The remaining notes are on the crystal's structure and ground state.", "Without a U, r²SCAN can turn an insulating oxide or halide with moments into a metal.", "r²SCAN can give a metal moments that are too large, or that the real one lacks, and can choose the wrong order."], "caution": "Some of these results are doubtful; see the notes after them.", "values": {"curie_temperature_K": null}, "structure": {"cell": {"a": 5.401, "c": 10.186}, "sites": [["Na", "2a", 0, 0, 0], ["Cu", "4d", 0, 0.5, 0.25], ["Hg", "2b", 0, 0, 0.5], ["F", "16k", 0.1707, 0.3279, 0.6259]], "relaxed_in": "r²SCAN", "starting_structure": "a calculated one, made by putting other elements into a structure from the Materials Project or the Crystallography Open Database and relaxing it with the learned potential PET-OMat"}, "ground_state": {"method": "r²SCAN", "program": "dft", "energy_above_hull_meV_per_atom": 31, "magnetic_order": "ferromagnetic"}, "notes_on_the_results": {"notes": ["This response gave KCuF₃ over four times its measured temperature, so for a fluoride with spins on Cu none of the figures below is given as a value.", "An oxide or a halide without a gap is often a false metal, whose couplings can be far from the real crystal's.", "In this calculation it is a metal. Its spins are Cu 0.50 μB, with what they induce around them.", "The chief couplings in meV, each with the first atom's number of such neighbours: Cu–Cu 0.00 (4 at 3.82 Å), +1.74 (2 at 5.09 Å), +2.87 (4 at 6.37 Å), +0.19 (4 at 6.37 Å), +0.28 (4 at 7.42 Å), 0.00 (4 at 7.42 Å).", "All of one atom's couplings add up to: Cu +16.8 meV. The model fades them out between 7 and 14 Å, and each sum is of the faded ones, though the chief couplings are given whole.", "In the model this order is stable against every small turn, so no spiral, canting or other order lies lower.", "In a classical Monte Carlo (UppASD) it orders at 51 K, against 65 K in mean field. Moments this small change their size as they turn, which the model leaves out, so the temperatures may be wrong by a factor of two or more. The Curie–Weiss temperature is +65 K.", "Magnons, by UppASD's linear spin-wave theory without anisotropy: their band is 135 meV wide, and the stiffness D of ħω = Dq² is 336 meV Å², the geometric mean of three principal values that run from 210 to 840. That is an exchange stiffness A of 0.91 pJ/m. The higher magnons would be broadened by the electrons' spin flips. The model holds these small moments at a fixed size, so its magnons may be far off.", "The remaining notes are on the crystal's structure and ground state.", "The ground state's Fermi level lies about 0.2 eV above a gap of about 0.6 eV, with 1 electron between them for every 12 atoms, and about 0.3 eV below a gap of about 0.9 eV, with 1 hole between them for every 12 atoms."]}, "run_times": {"this_property": ["r²SCAN single point (12 atoms, 5×5×5 k-mesh, spin-polarised, light settings): 19 s on 4 vCPUs (Intel Xeon).", "r²SCAN single point with exchange couplings (12 atoms, 600 k-points, spin-polarised): 18 min on 16 vCPUs (Intel Xeon).", "UppASD, classical Heisenberg Monte Carlo temperature scan with the model's ground state and spin waves (2 spins and 160 couplings per cell, supercells of some thousands of spins): 20 s on 16 vCPUs (AMD EPYC).", "Together these used 5.0 vCPU-hours."]}}